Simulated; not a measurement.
{"formula": "Zr3InN", "space_group": "Pmmm", "property": "relaxed structure and formation energy", "method": {"name": "r²SCAN", "program": "dft", "known_error": "On compounds other than oxides and halides in our tests, it missed measured formation enthalpies by 0.06 eV per atom and volumes by 1.6% on average. Its competing phases and elements may have used any of our builds. Put on one zero, their energies agreed within 0.13 meV per atom in nine of ten, but about one magnetic run in fifty ended in another state."}, "notes": ["A learned potential took the relaxation's first steps, and DFT finished it. No distortion of lower symmetry was looked for, except any that an order of spins or orbitals brings, so the crystal may be unstable against one.", "The hull is built from a list of measured and predicted phases of these elements, in the same method. Most of those were relaxed by a learned potential and then loosely by DFT, which in a few left the potential's cell as it was.", "In our tests the cohesive energies of 22 transition metals missed by 0.4 eV per atom on average, and a compound carries its elements' errors in proportion.", "The states at the Fermi level are averaged over about 0.1 eV.", "A label such as Zr1 counts that element's sites, in the structure's order.", "The formation energy is relative to ω-Zr (lower in r²SCAN than its usual form), tetragonal In and N₂ molecules."], "values": {"formation_energy_eV_per_atom": -0.982, "energy_above_hull_meV_per_atom": 78, "cohesive_energy_eV_per_atom": 5.83, "band_gap_eV": 0.0, "states_at_fermi_level_per_eV_per_atom": 0.64, "unenhanced_sommerfeld_coefficient_mJ_per_K2_per_mol_of_atoms": 1.52, "density_g_per_cm3": 7.13, "volume_Å3_per_atom": 18.74, "magnetic_order": "none", "dimensions_of_bonding": 3, "is_polar": false, "nearest_neighbours_Å": {"Zr–N": 2.19, "Zr–In": 3.2}, "neighbours": {"Zr1": "2 N at 2.19 Å (180° apart), 10 Zr (8 at 3.15 and 2 at 3.34 Å) and 2 In at 3.20 Å", "Zr2": "2 N at 2.27 Å (95° apart), 8 Zr at 3.06 to 3.34 Å and 4 In at 3.22 Å", "In": "10 Zr (2 at 3.20 and 8 at 3.22 Å) and 2 In at 3.34 Å [cuboctahedron]", "N": "6 Zr (2 at 2.19 and 4 at 2.27 Å) [NZr₆ octahedron, angles 85 to 95°]"}, "lowest_mixture_of_other_formulas": [{"formula": "Zr2N", "space_group": "P4_2/mnm", "share_of_atoms": 0.36, "formation_energy_eV_per_atom": -1.38, "structure_is_from": "the Materials Project"}, {"formula": "Zr5In3", "space_group": "I4/mcm", "share_of_atoms": 0.32, "formation_energy_eV_per_atom": -0.375, "structure_is_by_analogy": true}, {"formula": "Zr2InN", "space_group": "P6_3/mmc", "share_of_atoms": 0.32, "formation_energy_eV_per_atom": -1.223, "structure_is_from": "the Materials Project"}], "energy_above_that_mixture_meV_per_atom": 26}, "structure": {"cell": {"a": 3.341, "b": 4.387, "c": 6.394}, "sites": [["Zr", "1a", 0, 0, 0], ["Zr", "2t", 0.5, 0.5, 0.2396], ["In", "1c", 0, 0, 0.5], ["N", "1e", 0, 0.5, 0]], "relaxed_in": "r²SCAN", "before_relaxation": {"source": "a calculated one from the Alexandria database", "space_group": "Pmmm", "cell": {"a": 3.34, "b": 4.435, "c": 6.414}, "sites": [["Zr", "1a", 0, 0, 0], ["Zr", "2t", 0.5, 0.5, 0.2403], ["In", "1c", 0, 0, 0.5], ["N", "1e", 0, 0.5, 0]]}}, "notes_on_the_results": {"notes": ["The crystal lies 78 meV per atom above another structure of this formula, one built by analogy with a form of Zr₃AlN, in space group Cmcm. That structure has a formation energy of −1.060 eV per atom and 18.5 Å³ per atom, and is listed with 10 atoms in its primitive cell. On its own mesh of k-points, that structure's gap is zero in r²SCAN.", "No lower state came from starting with parallel or opposed spins. The first, coarse run had moments, which died in the relaxation."]}, "run_times": {"relaxation_and_ground_state": ["The learned potential PET-MAD, first guess at the structure, which DFT may not use (5 atoms): 10 s on 4 vCPUs (AMD EPYC).", "r²SCAN single point, 14 runs: from 6 s (5 atoms, 378 k-points, light settings) to 23 s (10 atoms, 200 k-points, spin-polarised, light settings) on 4 vCPUs (AMD EPYC), summing to 2.9 min.", "r²SCAN single point (10 atoms, 192 k-points, spin-polarised, light settings): 9 s on 16 vCPUs (AMD EPYC).", "r²SCAN relaxation, 3 runs (5 atoms): from 8 s (972 k-points, 4 steps) to 24 s (384 k-points, spin-polarised, 10 steps) on 16 vCPUs (AMD EPYC), summing to 53 s.", "r²SCAN single point with band energies (5 atoms, 490 k-points, bands at 390 k-points): 17 s on 4 vCPUs (AMD EPYC).", "Together these used 30 vCPU-minutes."]}}